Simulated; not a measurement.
{"formula": "Y3AgAl3Si2", "space_group": "P-62m", "property": "optical response and colour of a metal", "method": {"name": "r²SCAN", "program": "dft", "known_error": "In our tests on 21 metals, its reflectance near 633 nm missed the measured one by 4 percentage points in the median, but by 19 to 28 in copper, TiN and AuAl₂, and in an earlier test by 38 in VN."}, "notes": ["The spectrum is that of independent particles, without local fields or spin–orbit coupling. The free electrons' damping isn't calculated, but taken as 0.1 eV. The transitions between bands are smeared by 0.1 eV, and their lifetimes, which would smooth peaks and dips, are left out.", "A reflectance is a flat surface's at normal incidence, and the colour is that of its mirror reflection in daylight. They and ε are means over polarisations. The film is free-standing and has that mean ε, and the sunlight is AM1.5G. The sphere is far smaller than the wavelength, and a value for a range is a mean over photon energy. The dip is the lowest clear local minimum from 390 to 750 nm, and its place is only rough.", "The lowest plasmon is taken as the first energy at which ε₁ rises through zero with an ε₂ under 2, or under 5 if that zero is sharp. The strongest peak of energy loss can lie far higher. Over 8 eV ε₁ often grazes zero, so the plasmon can be many eV wide, and another zero could have counted. Its energy hasn't been tested against measurement."], "structure": {"cell": {"a": 6.956, "c": 4.272}, "sites": [["Y", "3f", 0.4168, 0, 0], ["Ag", "1a", 0, 0, 0], ["Al", "3g", 0.7566, 0, 0.5], ["Si", "2d", "1/3", "2/3", 0.5]], "relaxed_in": "r²SCAN", "starting_structure": "a calculated one from the Alexandria database"}, "values": {"unscreened_plasma_energy_of_free_electrons_eV": 3.3, "least_unscreened_plasma_energy_over_polarisations_eV": 2.51, "polarisation_of_plasmon_and_onset": "across c", "lowest_plasmon_eV": 14.86, "interband_onset_eV": null, "reflectance_percent": {"450 nm": 55, "550 nm": 52, "633 nm": 55, "650 nm": 55}, "permittivity_at_633_nm": {"ε1": 1.4, "ε2": 23}, "dip_in_reflectance": {"wavelength_nm": 510, "reflectance_percent": 50}, "interband_ε2": {"0.5 eV": 40, "0.75 eV": 22, "1 eV": 27, "1.25 eV": 37, "1.5 eV": 31, "2 eV": 22, "3 eV": 18, "5 eV": 7.0}, "colour_CIELAB": {"L*": 77, "a*": 4, "b*": -2, "C*": 4}, "sunlight_absorbed_by_an_opaque_piece_percent": 44, "daylight_through_a_10_nm_film_percent": 21, "width_of_hyperbolic_range_eV": 0.0, "absorption_of_a_small_sphere_in_water_um2_per_um3": {"400 to 700 nm": 12, "700 to 1350 nm": 4.0}, "mean_interband_ε2_from_800_to_2500_nm": 30}, "ground_state": {"method": "r²SCAN", "program": "dft", "energy_above_hull_meV_per_atom": 10, "magnetic_order": "none"}, "notes_on_the_results": {"notes": ["The free electrons' plasma energy is 3.30 eV (3.6 across c and 2.5 along c). The plasmon is given for light polarised across c, where the crystal conducts best. That polarisation's ε₁ first rises through zero at 0.76 eV, but with an ε₂ of 24 that is too damped to count as a plasmon. The lowest zero that is sharp, or has little loss, is the plasmon at 14.86 eV.", "Up to 8 eV, the mean ε₂ of the transitions between bands has a local peak of 37 at 1.3 eV. For light polarised across c, the ε₂ of the transitions between bands is already over 1 at 0.3 eV, the lowest energy that is looked at, so no onset is given. A clear window, in which it stays under 1 just above the plasmon, is looked for only where the plasmon lies under 5 eV.", "At 633 nm, depending on the polarisation, it reflects 56% across c and 52% along c, a contrast of 5 points by the unrounded values.", "The absorption of a small sphere of it in water has no strong, clear peak between 0.5 and 5 eV, but rises to 73 μm² per μm³ by 5 eV. The sphere's plasmon needs ε₁ near −3.5 and a small ε₂.", "From 2.67 eV to 3.86 eV, ε₁ is negative for one polarisation and positive for another, and that is the widest of several such stretches. But to count as hyperbolic it has to be larger in size than ε₂ in both, and no such range is 0.05 eV wide. Within that stretch it comes nearest at 3.28 eV, where ε is −5.5 + 12i across c and 5.2 + 15i along c."]}, "run_times": {"this_property": ["r²SCAN single point with independent-particle optics (9 atoms, 490 k-points, 103 bands, k·p interpolation between the k-points): 77 s on 4 vCPUs (AMD EPYC)."]}}